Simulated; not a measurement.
{"formula": "C10H18P2Sn", "space_group": "C2/c", "property": "Mössbauer parameters", "of": {"nucleus": "119Sn"}, "method": {"name": "r²SCAN+rVV10", "program": "dft", "known_error": "In our tests its isomer shifts missed 27 measured ones by 0.12 mm/s on average, and its splittings were typically a quarter off, and too large for tin(II)."}, "notes": ["The parameters are for atoms at rest. Velocities are for the γ ray of 23.87 keV. The splitting has the sign of eQVzz, for the excited level's tabulated quadrupole moment Q of −132 mb (Stone, IAEA, INDC(NDS)-0833, 2021).", "The isomer shift is against CaSnO₃ or SnO₂, from the density at the nucleus by a straight line that is fitted to the measured shifts of 27 sites. How well it ranks similar crystals hasn't been tested.", "Spin–orbit coupling is left out, which can move the gradients at and beside Sn. In our tests it moved some heavy elements' by next to nothing, and Bi's in Bi₂Se₃ by over half.", "The remaining notes are on the crystal's structure and ground state.", "In a crystal of molecules, the gap in r²SCAN+rVV10 was typically 35 to 45% narrower than by G₀W₀ in our tests."], "values": {"sites": {"Sn": {"isomer_shift_mm_per_s": 3.03, "quadrupole_splitting_mm_per_s": -0.03, "Vzz_1e21_V_per_m2": 0.41, "asymmetry": 0.09, "Vzz_axis": "at 69° to its shortest bond (to C)"}}}, "structure": {"cell": {"a": 19.471, "b": 5.977, "c": 10.475, "beta": 95.58}, "sites": [["Sn", "4e", 0, 0.0744, 0.25], ["C", "8f", 0.058, 0.2816, 0.7946], ["C", "8f", 0.1323, 0.298, 0.8504], ["C", "8f", 0.1415, 0.1857, 0.9822], ["C", "8f", 0.1521, 0.4538, 0.3665], ["C", "8f", 0.1799, 0.1884, 0.7606], ["P", "8f", 0.0211, 0.3008, 0.6305], ["H", "8f", 0.1079, 0.2633, 0.0475], ["H", "8f", 0.1183, 0.3702, 0.429], ["H", "8f", 0.1288, 0.0079, 0.9757], ["H", "8f", 0.1472, 0.3691, 0.2736], ["H", "8f", 0.1689, 0.0099, 0.7492], ["H", "8f", 0.1738, 0.2659, 0.6654], ["H", "8f", 0.1948, 0.2029, 0.0246], ["H", "8f", 0.2055, 0.4366, 0.4085], ["H", "8f", 0.2339, 0.2074, 0.7986]], "relaxed_in": "r²SCAN+rVV10", "starting_structure": "a measured one from the Crystallography Open Database"}, "ground_state": {"method": "r²SCAN+rVV10", "program": "dft", "energy_above_hull_meV_per_atom": 134, "magnetic_order": "none"}, "notes_on_the_results": {"notes": ["By Löwdin's projections, Sn's valence shell holds 1.82 s and 1.88 p electrons, of which the p orbital along the axis of Vzz holds 0.63 electrons, and the two across it 0.62 each on average. These counts move charge from anions to cations, so they compare only between sites with like neighbours, and to about 0.03 electron. In our tests an imbalance of under 0.2 electron followed the gradient poorly. In a few test crystals an s electron was worth about +3.6 mm/s of shift, and a p electron −0.4.", "The remaining notes are on the crystal's structure and ground state.", "Its volume ends 5% smaller than in the measured structure from which it began. The calculation leaves out thermal and zero-point expansion."]}, "run_times": {"this_property": ["r²SCAN+rVV10 single point with electric field gradients (62 atoms, 80 k-points): 18 s on 16 vCPUs (AMD EPYC).", "r²SCAN+rVV10 single point (62 atoms, 80 k-points): 34 s on 16 vCPUs (AMD EPYC).", "Together these used 14 vCPU-minutes."]}}